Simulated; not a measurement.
{"formula": "RbNaYF5", "space_group": "C2/c", "property": "orbital make-up of the electronic states", "method": {"name": "r²SCAN, with Löwdin's projections of the states", "program": "our DFT code", "known_error": "In our tests on 61 crystals, our DFT code and VASP agreed within 0.05 eV on a centre and 1 point on a share nine times in ten, but another choice of orbitals often changes a share by 10 to 60% of itself, and typically moves a centre by 0.1 eV, or by 0.3 for an early metal's d and 0.7 for a metal's p."}, "notes": ["Our DFT code projects the states on free atoms' orbitals, made orthogonal by Löwdin's method, and our own script averages over energy, so counts and shares are approximate.", "A shell's centre is the mean energy of the middle 80% of its filled states, over all its element's atoms, and its marks are the means around their 10% and 90% points. Its count includes its share of the bonds, so a formally empty shell has one too.", "What a shell has below the lowest energy that is counted, as in the 2s bands of N, O and F, is left out, so its count can be short.", "Energies are from the valence-band top, and states are counted down to −12 eV, or −17 for Rb 4p. A shell may have gaps between its marks, so its centre is a mean and needn't be a level. Weight in a distant band can pull a mark far out, and the centre too.", "The shares of the highest filled and the lowest empty state are means over any states that are degenerate with them. Those within 0.3 eV can differ, since a flatter band nearby can outweigh that state.", "The d shell of Y is wide enough to take in part of the neighbours' states, so its weight in the filled states can be too high.", "These states are calculated without spin–orbit coupling, which would split Rb 4p.", "The remaining notes are on the crystal's structure and ground state.", "The gap of a halide in r²SCAN is typically 25 to 35% too narrow, by our tests."], "caution": "Some of these results are doubtful; see the notes after them.", "structure": {"cell": {"a": 7.573, "b": 10.644, "c": 8.369, "beta": 112.04}, "sites": [["Rb", "4e", 0, 0.3335, 0.25], ["Na", "4e", 0, 0.6836, 0.25], ["Y", "4a", 0, 0, 0], ["F", "4e", 0, 0.0632, 0.25], ["F", "8f", 0.0921, 0.1885, 0.592], ["F", "8f", 0.2044, 0.4475, 0.9204]], "relaxed_in": "r²SCAN", "starting_structure": "a calculated one from the Alexandria database"}, "values": {"filled_shells": {"Rb 4p": {"electrons_per_atom": 6.0, "centre_eV": -6.6, "lower_mark_eV": -6.7, "upper_mark_eV": -6.5}, "Y 4d": {"electrons_per_atom": 1.0, "centre_eV": -1.41, "lower_mark_eV": -2.4, "upper_mark_eV": -0.6}, "F 2p": {"electrons_per_atom": 5.7, "centre_eV": -0.71, "lower_mark_eV": -1.7, "upper_mark_eV": -0.1}}, "shares_within_0.3_eV_of_the_valence_band_top_percent": {"F 2p": 98, "the rest": 2}, "shares_within_0.3_eV_of_the_conduction_band_bottom_percent": {"F 2p": 1, "Y 4d": 1, "the rest": 98}, "shares_of_the_highest_filled_state_percent": {"F 2p": 99, "the rest": 1}, "shares_of_the_lowest_empty_state_percent": {"Y 4d": 1, "the rest": 99}}, "ground_state": {"method": "r²SCAN", "program": "our DFT code", "energy_above_hull_meV_per_atom": 74, "magnetic_order": "none"}, "notes_on_the_results": {"notes": ["The highest energy at which Rb 4p holds most of the states is −6.48 eV, and the next band begins 3.60 eV above that.", "The rest of the states lies in shells that aren't named, such as most elements' outer s, or in no orbital, as between the atoms. At the conduction-band bottom it is so large that the named shells are a poor description. Most metals' empty p shells aren't projected on, so their neighbours' counts and shares take in part of that weight."]}, "run_times": {"this_property": ["Our DFT code, r²SCAN single point with density of states (16 atoms, 100 k-points, 700-point k-mesh for the density of states): 35 s on 16 vCPUs (Intel Xeon)."]}}